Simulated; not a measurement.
{"formula": "ZrNb2Co", "space_group": "P2_1/m", "property": "relaxed structure and formation energy", "method": {"name": "r²SCAN", "program": "dft", "known_error": "On alloys and other crystals with few anions or none in our tests, it missed measured formation enthalpies by 0.05 eV per atom and volumes by 1.5% on average. Its competing phases and elements may have used any of our builds. Put on one zero, their energies agreed within 0.13 meV per atom in nine of ten, but about one magnetic run in fifty ended in another state."}, "notes": ["The hull is built from a list of measured and predicted phases of these elements, in the same method. Most of those were relaxed by a learned potential and then loosely by DFT, which in a few left the potential's cell as it was.", "In our tests the cohesive energies of 22 transition metals missed by 0.4 eV per atom on average, and a compound carries its elements' errors in proportion.", "The states at the Fermi level are averaged over about 0.1 eV.", "The formation energy is relative to ω-Zr (lower in r²SCAN than its usual form), bcc Nb and ferromagnetic fcc Co (lower in r²SCAN than its usual form).", "Our list of phases has no other structure of this formula, so none was compared.", "r²SCAN puts the magnetic metals Cr, Fe and Co too low in energy beside many of their compounds, so one that has been made can seem unstable, most of all where that element is among its competing phases. In our tests, the formation energies of CoSb, Co₂P, Zr₂Co, HfCo₂, FeGe, FeSi and Cr₃Si lay about 0.1 to 0.2 eV per atom above measured ones, but those of Pt's alloys with Cr or Fe (CrPt₃, FePt, FePt₃ and Fe₃Pt) lay about as far below."], "structure": {"cell": {"a": 3.144, "b": 8.676, "c": 5.34, "beta": 106.38}, "sites": [["Zr", "2e", 0.0821, 0.25, 0.1643], ["Nb", "4f", 0.3603, 0.0494, 0.7303], ["Co", "2e", 0.7889, 0.25, 0.5812]], "relaxed_in": "r²SCAN", "before_relaxation": {"source": "a calculated one from the Alexandria database", "space_group": "P2_1/m", "cell": {"a": 3.163, "b": 8.748, "c": 5.298, "beta": 105.14}, "sites": [["Zr", "2e", 0.082, 0.25, 0.1618], ["Nb", "4f", 0.3525, 0.0474, 0.7311], ["Co", "2e", 0.7839, 0.25, 0.5788]]}}, "values": {"formation_energy_eV_per_atom": -0.015, "energy_above_hull_meV_per_atom": 144, "cohesive_energy_eV_per_atom": 5.83, "band_gap_eV": 0.0, "states_at_fermi_level_per_eV_per_atom": 1.0, "unenhanced_sommerfeld_coefficient_mJ_per_K2_per_mol_of_atoms": 2.36, "density_g_per_cm3": 7.99, "volume_Å3_per_atom": 17.47, "magnetic_order": "none", "dimensions_of_bonding": 3, "is_polar": false, "nearest_neighbours_Å": {"Nb–Co": 2.47, "Zr–Co": 2.64}, "neighbours": {"Zr": "3 Co (1 at 2.64, 1 at 2.67 and 1 at 2.99 Å, the nearest two 73° apart), 10 Nb at 3.07 to 3.38 Å and 2 Zr at 3.14 Å", "Nb": "3 Co (2 at 2.47 and 1 at 3.05 Å, the nearest two 79° apart), 5 Nb (1 at 2.89, 2 at 2.96 and 2 at 3.14 Å) and 5 Zr at 3.07 to 3.38 Å", "Co": "6 Nb (4 at 2.47 and 2 at 3.05 Å) and 3 Zr (1 at 2.64, 1 at 2.67 and 1 at 2.99 Å)"}, "shortest_distances_of_other_pairs_Å": {"Co–Co": 3.14}, "lowest_mixture_of_other_formulas": [{"formula": "ZrCo", "space_group": "Pm-3m", "share_of_atoms": 0.5, "formation_energy_eV_per_atom": -0.318, "structure_is_from": "the Materials Project"}, {"formula": "Nb", "share_of_atoms": 0.5}], "energy_above_that_mixture_meV_per_atom": 144}, "notes_on_the_results": {"notes": ["DFT reaches this structure both by itself and after a learned potential has taken the relaxation's first steps. No distortion of lower symmetry was looked for, except any that an order of spins or orbitals brings, so the crystal may be unstable against one.", "The crystal's structure is within 0.1 Å of space group Cmcm.", "No lower state came from starting with parallel or opposed spins."]}, "run_times": {"relaxation_and_ground_state": ["The learned potential PET-OMat, first guess at the structure, which DFT may not use (8 atoms): 13 s on 4 vCPUs (AMD EPYC).", "r²SCAN single point, 5 runs (8 atoms): from 15 s (312 k-points, light settings) to 24 s (80 k-points, spin-polarised) on 4 vCPUs (AMD EPYC), summing to 94 s.", "r²SCAN single point, 8 runs (spin-polarised, light settings): from 16 s (8 atoms, 312 k-points) to 31 s (16 atoms, 168 k-points) on 16 vCPUs (AMD EPYC), summing to 3.0 min.", "r²SCAN relaxation, 2 runs (8 atoms): 22 s (288 k-points, 10 steps) and 25 s (616 k-points, 8 steps) on 16 vCPUs (AMD EPYC).", "r²SCAN relaxation (8 atoms, 120 k-points, 9 steps): 33 s on 4 vCPUs (AMD EPYC).", "r²SCAN single point with band energies (8 atoms, 324 k-points, bands at 480 k-points): 17 s on 16 vCPUs (AMD EPYC).", "Together these used 75 vCPU-minutes."]}}